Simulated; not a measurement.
{"formula": "Pb2Te2O7", "space_group": "Cm", "property": "band gap", "method": {"name": "HSE06, without phonons or spin–orbit coupling, but for the values that name the coupling", "program": "dft", "known_error": "In our tests on 56 compounds of Tl, Pb or Bi, HSE06 without spin–orbit coupling missed the measured gap by 0.5 eV on average, and was usually too wide."}, "notes": ["HSE06's band edges were sought on its k-mesh, at points where the ground state's bands lie at or near their edges, and where its own levels pointed to a narrower gap. So a place that symmetry doesn't fix is usually taken from those bands, and is only rough.", "The change that spin–orbit coupling makes to the gap is from HSE06 made self-consistent with it.", "In our tests on 16 gaps under 4 eV, HSE06 with the coupling was 0.2 eV narrower than measured on average, and it can be 1 eV narrower in an ionic crystal.", "Coordinates of k are in the reciprocal axes of the conventional cell."], "values": {"band_gap_eV": 3.48, "gap_type": "indirect", "valence_top_at": "zone-boundary point k = (0, 0, 0.5)", "conduction_bottom_at": "near k = (0.66, 0, −0.06)", "least_direct_gap_eV": 3.69, "least_direct_gap_at": "zone-boundary point k = (0, 0, 0.5)", "band_gap_with_spin_orbit_eV": 3.29, "least_direct_gap_with_spin_orbit_eV": 3.54}, "structure": {"cell": {"a": 7.771, "b": 9.103, "c": 5.343, "beta": 92.16}, "sites": [["Pb", "4b", 0, 0.2142, 0], ["Te", "2a", 0.2126, 0, 0.4557], ["Te", "2a", 0.6749, 0, 0.5465], ["O", "2a", 0.1121, 0, 0.7671], ["O", "2a", 0.4363, 0, 0.6561], ["O", "2a", 0.9878, 0, 0.2876], ["O", "4b", 0.237, 0.3475, 0.7601], ["O", "4b", 0.272, 0.1699, 0.291]], "relaxed_in": "r²SCAN", "starting_structure": "a calculated one from the Alexandria database"}, "ground_state": {"method": "r²SCAN", "program": "dft", "energy_above_hull_meV_per_atom": 76, "band_gap_eV": 2.69, "band_gap_with_spin_orbit_eV": 2.52, "magnetic_order": "none"}, "run_times": {"this_property": ["HSE06 single point with band energies, 2 runs (11 atoms): 20 s (3×3×3 k-mesh, bands at 4 k-points) and 26 s (54 k-points, bands at 6 k-points) on 16 vCPUs (Intel Xeon).", "HSE06+SOC single point with band energies (11 atoms, 3×3×3 k-mesh, bands at 4 k-points): 2.1 min on 16 vCPUs (Intel Xeon).", "Together these used 46 vCPU-minutes."]}}